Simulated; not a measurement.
{"formula": "MgAl2S4", "space_group": "Pnma", "property": "surface energy and band edges", "of": {"face": "(1 1 0)", "termination": "AlS4, with Mg at 0.94 Å beneath it as cut"}, "method": {"name": "r²SCAN on a slab, with HSE06 for the band edges that are marked so", "program": "our DFT code", "known_error": "In our tests on ten faces, ionisation energies were on average 0.4 eV off in HSE06 and 0.8 in r²SCAN, and up to 1.1 and 1.7 too low (MgO), and seven faces' affinities 0.3 and 0.4 eV off on average, and up to 0.9 and 1.2; the surface energy is untested."}, "notes": ["The band edges are the crystal's own, and leave out the face's states in the gap.", "The cut breaks 9.3 Al–S (2.24 to 2.45 Å) and 4.7 Mg–S (2.58 to 2.65 Å) bonds per nm², for the two new faces together.", "The slab is bare and stoichiometric. A learned potential (PET-OMat) chose its cut and starting positions, from which r²SCAN relaxed it, with its middle held. A reconstruction may have been missed.", "The remaining notes are on the crystal's structure and ground state.", "The gap in r²SCAN is typically 20 to 30% too narrow, by our tests."], "caution": "Some of these results are doubtful; see the notes after them.", "values": {"surface_energy_J_per_m2": 0.83, "ionisation_energy_eV": 7.49, "electron_affinity_eV": 3.96, "ionisation_energy_hse06_eV": 7.88, "electron_affinity_hse06_eV": 3.81, "gap_at_face_eV": 2.25, "filled_surface_states_above_valence_top_eV": 1.28, "tensile_surface_stress_averaged_over_directions_N_per_m": -0.4, "outer_atoms_move_out_from_slab_middle_A": {"S": {"least": 0.01, "greatest": 0.17}, "Al": -1.0}}, "structure": {"cell": {"a": 12.549, "b": 7.234, "c": 5.925}, "sites": [["Mg", "4c", 0.2347, 0.25, 0.4979], ["Al", "4a", 0, 0, 0], ["Al", "4c", 0.4149, 0.25, 0.91], ["S", "4c", 0.0739, 0.25, 0.7711], ["S", "4c", 0.4158, 0.25, 0.2868], ["S", "8d", 0.158, 0.5048, 0.2396]], "relaxed_in": "r²SCAN", "starting_structure": "a measured one from the Crystallography Open Database", "slab": {"atoms": 84, "thickness_A": 18.8, "surface_cell": {"a": 5.93, "b": 14.48, "gamma": 90.0}}}, "ground_state": {"method": "r²SCAN", "program": "our DFT code", "energy_above_hull_meV_per_atom": 0, "magnetic_order": "none"}, "notes_on_the_results": {"notes": ["Relaxing forms new Al–S bonds of 2.26 Å in place of severed ones.", "It moves Al atoms by up to 1.9 Å, so the values are of a face that has rearranged, and may no longer end as it was cut.", "The remaining notes are on the crystal's structure and ground state.", "Only estimates put some other structures of this formula higher, so one may still be lower. They rest on stored DFT results in ABINIT's r²SCAN, shifted by a fit to the scale of our DFT code's r²SCAN. Only the shift depends on structures that a learned potential relaxed."]}, "run_times": {"this_property": ["The learned potential PET-OMat, first guess at the structure, which DFT may not use (28 atoms): 15 s on 4 vCPUs (Intel Xeon).", "The learned potential PET-OMat, screening and relaxations of candidate slabs, 3 runs (at most 128 atoms): from 1.7 min (1 face) to 7.0 min (13 faces) on 16 vCPUs, summing to 10 min.", "Our DFT code, r²SCAN relaxation in a fixed cell, 6 runs (cell with vacuum): from 15 s (28 atoms, 9 k-points, 5 steps) to 65 s (84 atoms, 6 k-points, 6 steps) on 16 vCPUs (AMD EPYC), summing to 3.9 min.", "Our DFT code, r²SCAN single point, 7 runs: from 19 s (28 atoms, 24 k-points) to 41 s (28 atoms, 12 k-points, cell with vacuum) on 4 vCPUs (AMD EPYC), summing to 3.6 min.", "Our DFT code, r²SCAN single point, 5 runs (cell with vacuum): from 27 s (56 atoms, 8 k-points) to 46 s (84 atoms, 8 k-points) on 16 vCPUs (AMD EPYC), summing to 2.9 min.", "Our DFT code, r²SCAN single point with band energies, 3 runs (cell with vacuum): from 69 s (56 atoms, 12 k-points, bands at 22 k-points) to 1.9 min (84 atoms, 8 k-points, bands at 18 k-points) on 16 vCPUs (AMD EPYC), summing to 4.7 min.", "Our DFT code, r²SCAN single point with band energies (28 atoms, 18 k-points, bands at 1 k-point): 11 s on 4 vCPUs (AMD EPYC).", "Our DFT code, HSE06 single point with band energies (28 atoms, 18 k-points, bands at 4 k-points): 47 s on 16 vCPUs (AMD EPYC).", "Our DFT code, HSE06 single point, 3 runs (cell with vacuum): from 97 s (28 atoms, 6 k-points) to 10 min (56 atoms, 3 k-points) on 16 vCPUs (AMD EPYC), summing to 16 min.", "Together these used 11 vCPU-hours.", "These runs were for 3 cuts of its faces together."]}}